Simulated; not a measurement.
{"formula": "MgRhPtSn", "space_group": "I-4m2", "property": "relaxed structure and formation energy", "method": {"name": "r²SCAN", "program": "our DFT code", "known_error": "On alloys and other crystals with few anions or none in our tests, it missed measured formation enthalpies by 0.05 eV per atom and volumes by 1.5% on average. Its competing phases and elements may have used any of our builds. Put on one zero, their energies agreed within 0.13 meV per atom in nine of ten, but about one magnetic run in fifty ended in another state."}, "notes": ["A learned potential took the relaxation's first steps, and DFT finished it. No distortion of lower symmetry was looked for, except any that an order of spins or orbitals brings, so the crystal may be unstable against one.", "The values with spin–orbit coupling rest on a further run, with no atom moved. All the others leave it out. In our tests on six compounds, our DFT code and VASP differed by 0.01 eV per atom on average in the coupling's effect on the formation energy.", "The hull is built from a list of measured and predicted phases of these elements, in the same method. Most of those were relaxed by a learned potential and then loosely by DFT, which in a few left the potential's cell as it was.", "In our tests the cohesive energies of 22 transition metals missed by 0.4 eV per atom on average, and a compound carries its elements' errors in proportion.", "The states at the Fermi level are averaged over about 0.1 eV.", "The formation energy is relative to hcp Mg, fcc Rh, fcc Pt and grey Sn.", "Our list of phases has no other structure of this formula, so none was compared.", "r²SCAN puts grey tin, the reference for Sn, about 0.1 eV per atom too far below white tin, the metal (against the real difference in Mehl et al., arXiv:2010.07168). So a metal's formation energy can be about 0.1 eV too high for each Sn atom, as our fit to measured intermetallics also finds, with a wide scatter. That changes its energy above the hull only where elemental Sn is a competing phase."], "structure": {"cell": {"a": 4.223, "c": 7.225}, "sites": [["Mg", "2a", 0, 0, 0], ["Rh", "2c", 0, 0.5, 0.25], ["Pt", "2d", 0, 0.5, 0.75], ["Sn", "2b", 0, 0, 0.5]], "relaxed_in": "r²SCAN", "before_relaxation": {"source": "a calculated one from the Alexandria database", "space_group": "I-4m2", "cell": {"a": 4.257, "c": 7.291}, "sites": [["Mg", "2a", 0, 0, 0], ["Rh", "2c", 0, 0.5, 0.25], ["Pt", "2d", 0, 0.5, 0.75], ["Sn", "2b", 0, 0, 0.5]]}}, "values": {"formation_energy_eV_per_atom": -0.656, "energy_above_hull_meV_per_atom": 59, "cohesive_energy_eV_per_atom": 4.68, "band_gap_eV": 0.0, "states_at_fermi_level_per_eV_per_atom": 0.26, "unenhanced_sommerfeld_coefficient_mJ_per_K2_per_mol_of_atoms": 0.61, "density_g_per_cm3": 11.37, "volume_Å3_per_atom": 16.1, "magnetic_order": "none", "formation_energy_with_spin_orbit_eV_per_atom": -0.635, "band_gap_with_spin_orbit_eV": 0.0, "states_at_fermi_level_with_spin_orbit_per_eV_per_atom": 0.27, "dimensions_of_bonding": 3, "is_polar": false, "nearest_neighbours_Å": {"Mg–Pt": 2.78, "Mg–Rh": 2.78, "Rh–Sn": 2.78}, "neighbours": {"Mg": "4 Rh at 2.78 Å, 4 Pt at 2.78 Å and 4 Sn at 2.99 Å [cuboctahedron]", "Rh": "4 Mg at 2.78 Å, 4 Sn at 2.78 Å and 4 Pt at 2.99 Å [cuboctahedron]", "Pt": "4 Mg at 2.78 Å, 4 Sn at 2.78 Å and 4 Rh at 2.99 Å [cuboctahedron]", "Sn": "4 Rh at 2.78 Å, 4 Pt at 2.78 Å and 4 Mg at 2.99 Å [cuboctahedron]"}, "lowest_mixture_of_other_formulas": [{"formula": "MgPt", "space_group": "P4/mmm", "share_of_atoms": 0.333, "formation_energy_eV_per_atom": -0.912, "structure_is_by_analogy": true}, {"formula": "MgRh2Sn", "space_group": "Fm-3m", "share_of_atoms": 0.333, "formation_energy_eV_per_atom": -0.668, "structure_is_from": "the Materials Project"}, {"formula": "RhPtSn2", "space_group": "P-3m1", "share_of_atoms": 0.333, "formation_energy_eV_per_atom": -0.565, "structure_is_by_analogy": true}], "energy_above_that_mixture_meV_per_atom": 59}, "notes_on_the_results": {"notes": ["No lower state came from starting with parallel spins."]}, "run_times": {"relaxation_and_ground_state": ["The learned potential PET-MAD, first guess at the structure, which DFT may not use (4 atoms): 17 s on 4 vCPUs (AMD EPYC).", "Our DFT code, r²SCAN single point, 4 runs (4 atoms): from 7 s (600 k-points, light settings) to 10 s (600 k-points, spin-polarised, light settings) on 4 vCPUs (AMD EPYC), summing to 33 s.", "Our DFT code, r²SCAN relaxation (4 atoms, 600 k-points, 5 steps): 13 s on 4 vCPUs (AMD EPYC).", "Our DFT code, r²SCAN relaxation (4 atoms, 3,456 k-points, 4 steps): 9 s on 16 vCPUs (AMD EPYC).", "Our DFT code, r²SCAN single point with band energies (4 atoms, 9×9×9 k-mesh, bands at 301 k-points): 14 s on 4 vCPUs (AMD EPYC).", "Our DFT code, r²SCAN single point with density of states (4 atoms, 14×14×14 k-mesh): 22 s on 4 vCPUs (AMD EPYC).", "Our DFT code, r²SCAN+SOC single point with density of states (4 atoms, 14×14×14 k-mesh): 29 s on 16 vCPUs (AMD EPYC).", "Together these used 17 vCPU-minutes."]}}